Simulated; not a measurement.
{"formula": "Li3CuAl2O6", "space_group": "C2/m", "property": "relaxed structure and formation energy", "method": {"name": "r²SCAN", "program": "dft", "known_error": "On oxides and halides in our tests, it missed measured formation enthalpies by 0.07 eV per atom and volumes by 1% on average. Its competing phases and elements may have used any of our builds. Put on one zero, their energies agreed within 0.13 meV per atom in nine of ten, but about one magnetic run in fifty ended in another state."}, "notes": ["A learned potential took the relaxation's first steps, and DFT finished it. No distortion of lower symmetry was looked for, except any that an order of spins or orbitals brings, so the crystal may be unstable against one.", "The hull is built from a list of measured and predicted phases of these elements, in the same method. Most of those were relaxed by a learned potential and then loosely by DFT, which in a few left the potential's cell as it was.", "In our tests the cohesive energies of 22 transition metals missed by 0.4 eV per atom on average, and a compound carries its elements' errors in proportion.", "A label such as Li1 counts that element's sites, in the structure's order.", "The formation energy is relative to bcc Li, fcc Cu, fcc Al and O₂ molecules.", "Our list of phases has no other structure of this formula, so none was compared.", "Its gap is called direct or indirect in the zone of the magnetic cell, which is twice as large as the crystal's primitive cell and folds its bands.", "r²SCAN can choose the wrong magnetic order, or give one to a crystal that really has none."], "caution": "Some of these results are doubtful; see the notes after them.", "structure": {"cell": {"a": 4.894, "b": 8.477, "c": 5.012, "beta": 109.03}, "sites": [["Li", "2a", 0, 0, 0], ["Li", "4g", 0, 0.3375, 0], ["Cu", "2d", 0, 0.5, 0.5], ["Al", "4h", 0, 0.1669, 0.5], ["O", "4i", 0.2283, 0, 0.7202], ["O", "8j", 0.2459, 0.3276, 0.7192]], "relaxed_in": "r²SCAN", "before_relaxation": {"source": "a calculated one, made by putting other elements into a structure from the Materials Project or the Crystallography Open Database and relaxing it with the learned potential PET-OMat", "space_group": "C2/m", "cell": {"a": 4.951, "b": 8.573, "c": 5.081, "beta": 109.08}, "sites": [["Li", "2a", 0, 0, 0], ["Li", "4g", 0, 0.3386, 0], ["Cu", "2d", 0, 0.5, 0.5], ["Al", "4h", 0, 0.1669, 0.5], ["O", "4i", 0.2269, 0, 0.7206], ["O", "8j", 0.2472, 0.3267, 0.7192]]}}, "values": {"formation_energy_eV_per_atom": -2.394, "energy_above_hull_meV_per_atom": 11, "cohesive_energy_eV_per_atom": 5.13, "band_gap_eV": 1.51, "gap_is_direct": false, "least_direct_gap_eV": 1.55, "density_g_per_cm3": 3.96, "volume_Å3_per_atom": 8.19, "magnetic_order": "antiferromagnetic", "kind_of_order_is_decided_in_this_method": true, "net_moment_μB_per_formula_unit": 0.0, "dimensions_of_bonding": 3, "is_polar": false, "nearest_neighbours_Å": {"Al–O": 1.91, "Cu–O": 1.98, "Li–O": 2.06}, "neighbours": {"Li1": "6 O (2 at 2.06 and 4 at 2.13 Å) [LiO₆ octahedron, angles 83 to 97°]", "Li2": "6 O (2 at 2.08, 2 at 2.10 and 2 at 2.13 Å) [LiO₆ octahedron, angles 82 to 98°]", "Cu": "6 O (4 at 1.98 and 2 at 1.99 Å) [CuO₆ octahedron, angles 85 to 95°]", "Al": "6 O at 1.91 Å [AlO₆ octahedron, angles 85 to 93°]", "O1": "2 Al at 1.91 Å, 1 Cu at 1.99 Å and 3 Li (1 at 2.06 and 2 at 2.10 Å)", "O2": "2 Al at 1.91 Å, 1 Cu at 1.98 Å and 3 Li (1 at 2.08 and 2 at 2.13 Å)"}, "shortest_distances_of_other_pairs_Å": {"Li–Li": 2.76, "Al–Al": 2.82, "Cu–Al": 2.82, "Li–Cu": 2.86, "Li–Al": 2.88}, "lowest_mixture_of_other_formulas": [{"formula": "LiAlO2", "space_group": "R-3m", "share_of_atoms": 0.667, "formation_energy_eV_per_atom": -2.968, "structure_is_from": "the Materials Project"}, {"formula": "LiCuO2", "space_group": "P2_1/c", "share_of_atoms": 0.333, "formation_energy_eV_per_atom": -1.28, "structure_is_from": "OQMD"}], "energy_above_that_mixture_meV_per_atom": 11}, "notes_on_the_results": {"notes": ["Through its 6 O, each Li shares edges with 6 Li, 2 Cu and 4 Al, and corners with 2 Cu and 4 Al. Through its 6 O, Cu shares edges with 6 Li and 6 Al, and corners with 6 Li. Through its 6 O, Al shares edges with 6 Li, 3 Cu and 3 Al, and corners with 6 Li.", "Without a U, the gap in r²SCAN of a compound with moments on an open d shell can be several times too narrow."]}, "run_times": {"relaxation_and_ground_state": ["The learned potential PET-MAD, first guess at the structure, which DFT may not use (12 atoms): 13 s on 4 vCPUs (Intel Xeon).", "r²SCAN single point, 12 runs: from 6 s (12 atoms, 100 k-points, spin-polarised) to 40 s (12 atoms, 8×8×8 k-mesh, spin-polarised) on 4 vCPUs, summing to 2.9 min.", "r²SCAN single point, 2 runs (24 atoms, spin-polarised, light settings): 8 s (48 k-points) and 9 s (64 k-points) on 16 vCPUs (Intel Xeon).", "r²SCAN single point (24 atoms, 256 k-points, spin-polarised): 3 s on one H100 GPU.", "r²SCAN relaxation (12 atoms, 448 k-points, spin-polarised, 7 steps): 10 s on 16 vCPUs (AMD EPYC).", "r²SCAN single point with band energies (24 atoms, 256 k-points, bands at 120 k-points, spin-polarised): 18 s on 16 vCPUs (Intel Xeon).", "r²SCAN single point with band energies (24 atoms, 256 k-points, bands at 78 k-points, spin-polarised): 3 s on one H100 GPU.", "r²SCAN single point with band energies (24 atoms, 256 k-points, bands at 22 k-points, spin-polarised): 81 s on 4 vCPUs (Intel Xeon 6975P-C).", "Together these used 30 vCPU-minutes and 6 s of an H100."]}}